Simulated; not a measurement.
{"formula": "RbPd2Te3", "space_group": "R-3m", "property": "relaxed structure and formation energy", "method": {"name": "r²SCAN+rVV10", "program": "dft"}, "notes": ["A learned potential took the relaxation's first steps, and DFT finished it. No distortion of lower symmetry was looked for, except any that an order of spins or orbitals brings, so the crystal may be unstable against one.", "The values with spin–orbit coupling rest on a further run, with no atom moved. All the others leave it out.", "The hull is built from a list of measured and predicted phases of these elements, in the same method. Most of those were relaxed by a learned potential and then loosely by DFT, which in a few left the potential's cell as it was.", "In our tests the cohesive energies of 22 transition metals missed by 0.4 eV per atom on average, and a compound carries its elements' errors in proportion.", "A label such as Pd1 counts that element's sites, in the structure's order.", "The formation energy is relative to bcc Rb, fcc Pd (ferromagnetic in r²SCAN+rVV10, unlike the real metal; the moments lower that metal by about 10 meV per Pd atom) and trigonal Te.", "Our list of phases has no other structure of this formula, so none was compared.", "Its two gaps alone don't show whether spin–orbit coupling has inverted the bands.", "Without spin–orbit coupling, a narrow gap in r²SCAN+rVV10 of a compound of Sb, Te, Hg or Tl can be too wide as well as too narrow.", "With spin–orbit coupling a gap in r²SCAN+rVV10 is usually too narrow, unless the bands are inverted, so it needn't be nearer the real one than the gap without."], "caution": "Some of these results are doubtful; see the notes after them.", "structure": {"cell": {"a": 7.913, "c": 20.234}, "sites": [["Rb", "6c", 0, 0, 0.2082], ["Pd", "3a", 0, 0, 0], ["Pd", "9e", 0.5, 0, 0], ["Te", "18h", 0.1622, 0.8378, 0.6005]], "relaxed_in": "r²SCAN+rVV10", "before_relaxation": {"source": "a calculated one from the Alexandria database", "space_group": "R-3m", "cell": {"a": 8.064, "c": 21.015}, "sites": [["Rb", "6c", 0, 0, 0.206], ["Pd", "3a", 0, 0, 0], ["Pd", "9e", 0.5, 0, 0], ["Te", "18h", 0.162, 0.838, 0.6044]]}}, "values": {"formation_energy_eV_per_atom": -0.609, "energy_above_hull_meV_per_atom": 9, "cohesive_energy_eV_per_atom": 3.48, "band_gap_eV": 0.32, "gap_is_direct": false, "least_direct_gap_eV": 0.33, "density_g_per_cm3": 6.18, "volume_Å3_per_atom": 30.48, "magnetic_order": "none", "formation_energy_with_spin_orbit_eV_per_atom": -0.6, "band_gap_with_spin_orbit_eV": 0.19, "least_direct_gap_with_spin_orbit_eV": 0.19, "dimensions_of_bonding": 3, "is_polar": false, "nearest_neighbours_Å": {"Pd–Te": 2.62, "Rb–Pd": 3.41}, "neighbours": {"Rb": "3 Pd at 3.41 Å and 9 Te (3 at 3.71 and 6 at 4.13 Å) [3 more Te at 4.46 Å]", "Pd1": "6 Te at 2.70 Å [PdTe₆ octahedron, angles 82 to 98°]", "Pd2": "4 Te at 2.62 Å and 2 Rb at 3.41 Å [PdTe₄ square, angles 86 to 94°]", "Te": "3 Pd (2 at 2.62 and 1 at 2.70 Å) and 3 Rb (1 at 3.71 and 2 at 4.13 Å)"}, "shortest_distances_of_other_pairs_Å": {"Pd–Pd": 3.96}, "lowest_mixture_of_other_formulas": [{"formula": "Rb2Pd3Te4", "space_group": "Fddd", "share_of_atoms": 0.75, "formation_energy_eV_per_atom": -0.709, "structure_is_by_analogy": true}, {"formula": "PdTe2", "space_group": "P-3m1", "share_of_atoms": 0.25, "formation_energy_eV_per_atom": -0.349, "structure_is_from": "the Materials Project"}], "energy_above_that_mixture_meV_per_atom": 9}, "notes_on_the_results": {"notes": ["With a gap as narrow as this crystal's, r²SCAN+rVV10 can put the wrong valley lowest, as it does in Ge.", "Through its 6 Te, Pd1 shares edges with 6 Pd. Through its 4 Te, Pd2 shares edges with 2 Pd, and corners with 4 Pd (Pd–Te–Pd 98°). That count leaves out Rb.", "The relaxed crystal is itself among the listed phases, one from Alexandria.", "No moments survive from a start with parallel spins.", "The band gap is indirect, from a point near k = (0.14, 0.43, 1) to the zone-boundary point k = (0, 0.5, 1). At their nearest, the two edges' k-points lie 0.11 Å⁻¹ apart. The least direct gap lies at the zone-boundary point k = (0, 0.5, 1). Here k is in the reciprocal axes of the conventional cell."], "on_the_method": {"known_error": "On compounds with a large volume per atom in our tests, it missed measured formation enthalpies by 0.06 eV per atom and volumes by 1.7% on average. Its competing phases and elements may have used any of our builds. Put on one zero, their energies agreed within 0.13 meV per atom in nine of ten, but about one magnetic run in fifty ended in another state."}}, "run_times": {"relaxation_and_ground_state": ["The learned potential PET-MAD, first guess at the structure, which DFT may not use (12 atoms): 11 s on 4 vCPUs (Intel Xeon).", "r²SCAN+rVV10 single point, 6 runs (12 atoms): from 9 s (3×3×3 k-mesh, spin-polarised) to 29 s (128 k-points) on 4 vCPUs, summing to 1.8 min.", "r²SCAN+rVV10 relaxation (12 atoms, 4×4×4 k-mesh, 5 steps): 18 s on 16 vCPUs (Intel Xeon).", "r²SCAN+rVV10 single point with band energies, 2 runs (12 atoms, 4×4×4 k-mesh): 6 s (bands at 26 k-points) and 18 s (bands at 62 k-points) on 16 vCPUs (Intel Xeon).", "r²SCAN+rVV10+SOC single point with band energies, 2 runs (12 atoms, 50 k-points): 17 s (bands at 10 k-points) and 35 s (with a search for the band edges over many further k-points) on 16 vCPUs (Intel Xeon).", "Together these used 33 vCPU-minutes."]}}